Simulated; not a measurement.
{"formula": "NaMnCrCl6", "space_group": "P-31c", "property": "magnetocrystalline anisotropy and orbital moments", "method": {"name": "r²SCAN with spin–orbit coupling, in the projected form, by second variation", "program": "dft", "known_error": "On insulators with first-row d³ or high-spin d⁵ ions in our tests, it missed the measured anisotropy by up to 0.35 meV per magnetic atom. On eight of those in the DFT code, second variation missed by up to 0.13 meV, which was half of that crystal's measured value, and gave the wrong sign for one with a tiny anisotropy. r²SCAN has no unique form for spins that can tilt. On 60 random magnets with small cells, in the DFT code but with older PAW data and coarser k-meshes, the spin–orbit part in its multicollinear form, which we trust less, differed from the projected form's by a median of 21%, and had the other sign for 6. In the projected form, second variation came within 10% of self-consistent runs for 56 of the 58 of those that had both."}, "notes": ["These values belong to the calculated collinear order, which may well not be the real one, and another order would have others.", "The anisotropy is for 0 K, and includes the dipolar energy. We haven't tested the orbital moments against measurements.", "The remaining notes are on the crystal's structure and ground state.", "In our tests on five chlorides and bromides, the gap in r²SCAN with a U was up to 1.5 eV too narrow.", "r²SCAN+U can choose the wrong magnetic order, or give one to a crystal that really has none."], "caution": "Some of these results are doubtful; see the notes after them.", "values": {"anisotropy_constant_MJ_per_m3": -0.036, "anisotropy_energy_meV_per_magnetic_atom": -0.023, "easy_plane_at_right_angles_to": "c", "direction_is_clear_of_the_known_error": false, "spin_magnetisation_T": 0.44, "orbital_moments_μB": {"spins along c": {"Mn": 0.005, "Cr": -0.017}, "spins along [1 −1 0]": {"Mn": 0.004, "Cr": -0.017}}}, "structure": {"cell": {"a": 6.337, "c": 12.132}, "sites": [["Na", "2b", 0, 0, 0], ["Mn", "2c", "1/3", "2/3", 0.25], ["Cr", "2d", "2/3", "1/3", 0.25], ["Cl", "12i", 0.0206, 0.3707, 0.6372]], "relaxed_in": "r²SCAN+U (U = 1.7 eV on Mn and 1 eV on Cr)", "starting_structure": "a calculated one from the Alexandria database"}, "ground_state": {"method": "r²SCAN+U", "program": "dft", "energy_above_hull_meV_per_atom": 2, "magnetic_order": "ferromagnetic", "kind_of_order_is_decided_in_this_method": false}, "notes_on_the_results": {"notes": ["Spin–orbit coupling is added to the collinear state by second variation. In r²SCAN the spin moments within atomic spheres are Mn 4.46, Cr 2.72 μB. This calculation leaves out the U, so its moments and gap differ from the ground state's. The magnetic atoms are taken to be those of Mn and Cr. Without spin–orbit coupling, and on a rough k-mesh, the gap is about 2.0 eV.", "The spins come out lying in the plane at right angles to c. Along c they cost 0.0234 meV per magnetic atom more, so K = −0.0355 MJ/m³. K is less than semilocal functionals usually miss by in an insulator, so which direction is easier isn't settled.", "In meV per magnetic atom, the energy along [1 −1 0] less that along c is made of +0.0072 from spin–orbit coupling in second variation and −0.0306 from the dipolar fields between the atoms (without a sample's shape). Half the change in each element's spin–orbit energy is Na +0.0000, Mn +0.0047, Cr −0.0011, Cl +0.0036. That splits what two elements cause together equally between them, and would add up to the first part if second order were exact.", "Orbital moments are means over a site's atoms, projected on orthogonalised (Löwdin) atomic orbitals, in second variation, and positive where parallel to the atom's spin.", "The anisotropy field 2|K|/M would be 0.202 T, but no field, magnetic hardness or energy product is given as a value, since K's sign isn't settled.", "The dipolar part is summed over the spin density of the run without spin–orbit coupling. It leaves out each atom's field on itself, taking an atom to be all the points that lie nearest to it. With touching spheres as the atoms, it would be −0.0296 meV per magnetic atom, in place of −0.0306.", "In its projected form, r²SCAN sees the spin density only along the direction that is being tested, so a tilt of the spins away from that direction has no exchange field.", "The finest k-mesh has 256 points, with a smearing of 0.05 eV. The directions are compared by their free energies at that smearing. The PAW data and the cutoff, of 528 eV, are the defaults of the DFT code.", "The remaining notes are on the crystal's structure and ground state.", "The magnetic order is undecided, since the lowest states are too close to rank with confidence."]}, "run_times": {"this_property": ["r²SCAN single point (18 atoms, 32 k-points, spin-polarised): 19 s on 4 vCPUs (Intel Xeon).", "NumPy and SciPy, dipolar sum over the spin density: 21 s on 4 vCPUs (Intel Xeon).", "r²SCAN single point with force-theorem magnetic anisotropy, continued from the converged state, 2 runs (18 atoms, 32 k-points, spin-polarised): 50 s and 1.9 min (256-point k-mesh for the non-self-consistent bands) on 4 vCPUs (Intel Xeon).", "Together these used 14 vCPU-minutes."]}}